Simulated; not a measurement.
{"formula": "C14H14Mn2N2O16P2", "space_group": "P-1", "property": "magnetic ordering temperature, exchange couplings and magnons", "method": {"name": "r²SCAN+rVV10 fit to collinear orders' energies, with a classical Monte Carlo", "program": "The DFT code and UppASD 6.0.2", "known_error": "On insulators in our tests, it came within a quarter of the measured ordering temperature for 8 of 17, and was mostly too high."}, "notes": ["The couplings are from the energies of collinear orders, with the relaxed crystal held. 18 runs were made, in cells of up to 100 atoms. The k-meshes have 20 to 40 points.", "The Curie–Weiss temperature is much rougher than an ordering temperature, and can have the wrong sign where couplings compete.", "A coupling's neighbours are the number of such pairs that an atom of its first site has, on average.", "With the same couplings, quantum spins S would have mean-field and Curie–Weiss temperatures (S + 1)/S times as large as these classical ones.", "For Cr, Mn, Fe and Ni, r²SCAN's couplings are about 1.2 to 2.2 times too strong (judging by Alaei et al., arXiv:2504.15764). Classical spins order too low, which partly hides that in the temperature.", "The remaining notes are on the crystal's structure and ground state.", "Without a U, the gap in r²SCAN+rVV10 of a compound with moments on an open d shell can be several times too narrow.", "r²SCAN+rVV10 can choose the wrong magnetic order, or give one to a crystal that really has none."], "caution": "Some of these results are doubtful; see the notes after them.", "values": {"neel_temperature_K": 3.5, "mean_field_temperature_K": 8.7, "curie_weiss_temperature_K": -8.6, "model_keeps_the_order": true, "magnon_bandwidth_meV": 0.91, "fastest_magnon_speed_km_per_s": 0.7, "mean_spins_with_what_they_induce_μB": {"Mn": 5.0}, "chief_couplings": [{"pair": "Mn–Mn", "distance_Å": 3.33, "neighbours": 1, "spins": "parallel", "J_meV": 0.01}, {"pair": "Mn–Mn", "distance_Å": 3.47, "neighbours": 1, "spins": "opposed", "J_meV": -0.51}, {"pair": "Mn–Mn", "distance_Å": 5.26, "neighbours": 1, "spins": "opposed", "J_meV": -0.57}, {"pair": "Mn–Mn", "distance_Å": 5.99, "neighbours": 2, "spins": "opposed", "J_meV": 0.01}, {"pair": "Mn–Mn", "distance_Å": 6.63, "neighbours": 2, "spins": "opposed", "J_meV": -0.6}]}, "structure": {"cell": {"a": 5.988, "b": 6.634, "c": 12.915, "alpha": 92.47, "beta": 95.69, "gamma": 106.72}, "sites": [["N", "2i", 0.0303, 0.2708, 0.4119], ["H", "2i", 0.0036, 0.8144, 0.206], ["H", "2i", 0.1242, 0.8151, 0.7393], ["H", "2i", 0.1753, 0.3502, 0.5664], ["H", "2i", 0.1941, 0.3562, 0.3862], ["H", "2i", 0.1939, 0.8331, 0.3649], ["H", "2i", 0.3883, 0.0764, 0.9177], ["H", "2i", 0.5069, 0.0124, 0.6847], ["Mn", "2i", 0.2211, 0.4046, 0.0377], ["C", "2i", 0.0173, 0.268, 0.515], ["C", "2i", 0.1534, 0.8272, 0.6581], ["C", "2i", 0.1905, 0.8362, 0.4483], ["C", "2i", 0.3643, 0.936, 0.6252], ["C", "2i", 0.3651, 0.4387, 0.7997], ["C", "2i", 0.3876, 0.9423, 0.5186], ["C", "2i", 0.4151, 0.4797, 0.2584], ["P", "2i", 0.2522, 0.9187, 0.0898], ["O", "2i", 0.129, 0.9468, 0.1877], ["O", "2i", 0.1362, 0.703, 0.0316], ["O", "2i", 0.1752, 0.3451, 0.7472], ["O", "2i", 0.2204, 0.4214, 0.2022], ["O", "2i", 0.261, 0.0977, 0.0198], ["O", "2i", 0.4014, 0.4729, 0.8982], ["O", "2i", 0.4443, 0.479, 0.3557], ["O", "2i", 0.4911, 0.0673, 0.8618]], "relaxed_in": "r²SCAN+rVV10", "starting_structure": "a measured one from the Crystallography Open Database"}, "ground_state": {"method": "r²SCAN+rVV10", "program": "dft", "energy_above_hull_meV_per_atom": 143, "magnetic_order": "antiferromagnetic"}, "notes_on_the_results": {"notes": ["They are fitted to E = −Σ J e·e over pairs of unit vectors, so a positive J favours parallel spins. There are 7 couplings, out to 12.0 Å, which take in those of longer bonds. Of the couplings, 2 are too small to tell from none, and taken as none. The fit misses the energies by 0.00 meV per spin, where those energies span 2.2 meV per spin.", "All of one atom's couplings add up to: Mn +2.25 meV. In such a sum each counts as positive where it favours this order. In the model, parallel spins lie 2.2 meV per spin above this order, with the structure held.", "In the model this order is stable against every small turn, so no spiral, canting or other order lies lower.", "In one direction its order has next to no stiffness, since its layers or chains are hardly coupled or since couplings cancel, and a lone layer or chain of such spins never quite orders. So the Monte Carlo's figure is only an estimate: the temperature at which the order spreads across the finite sample that was simulated, or across one of its layers. Whether and where the real crystal orders would depend on its anisotropy and on quantum fluctuations, which are left out.", "The magnons are from linear spin-wave theory without anisotropy. The long waves' speed in the slowest direction couldn't be settled."]}, "run_times": {"this_property": ["r²SCAN+rVV10 single point, 18 runs (spin-polarised): from 20 s (50 atoms, 40 k-points) to 60 s (100 atoms, 24 k-points) on 16 vCPUs (AMD EPYC), summing to 11 min.", "UppASD, classical Heisenberg Monte Carlo temperature scan with the model's ground state and spin waves (4 spins and 14 couplings per cell, supercells of some thousands of spins): 40 s on 16 vCPUs (AMD EPYC).", "Together these used 3.2 vCPU-hours."]}}